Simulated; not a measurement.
{"formula": "V3Te", "space_group": "Pm-3n", "property": "surface energy and work function", "of": {"face": "(1 0 0)", "termination": "half a plane of V, with V2Te at 1.22 Å beneath it as cut"}, "method": {"name": "r²SCAN on a slab", "program": "dft", "known_error": "In our r²SCAN tests, work functions were 0.2 eV too low on average and up to 0.7 (37 faces of 16 crystals), and five elements' mean surface energies within 21% of measurement; compounds' are untested."}, "notes": ["The surface stress is rough: in our test on one face of a metal, it went from 0.8 to 1.9 N/m with the mesh and the thickness.", "The cut leaves half of one plane on each side, and a face that ends in a whole plane can have very different values.", "The cut breaks 37.8 V–V (2.44 to 2.99 Å) and 25.2 V–Te (2.73 Å) bonds per nm², for the two new faces together.", "The slab is bare and stoichiometric. A learned potential (PET-OMat) chose its cut and starting positions, from which r²SCAN relaxed it. A reconstruction may have been missed, and no other thickness was tried.", "The values leave out spin–orbit coupling."], "structure": {"cell": {"a": 4.882}, "sites": [["V", "6c", 0.25, 0, 0.5], ["Te", "2a", 0, 0, 0]], "relaxed_in": "r²SCAN", "starting_structure": "a calculated one from the Alexandria database", "slab": {"atoms": 48, "thickness_A": 14.6, "surface_cell": {"a": 6.9, "b": 6.9, "gamma": 90.0}}}, "values": {"surface_energy_J_per_m2": 1.95, "work_function_eV": 3.73, "tensile_surface_stress_averaged_over_directions_N_per_m": 1.6, "outer_atoms_move_out_from_slab_middle_A": {"V": -0.33}}, "ground_state": {"method": "r²SCAN", "program": "dft", "energy_above_hull_meV_per_atom": 130, "magnetic_order": "none"}, "notes_on_the_results": {"notes": ["Another cut of this face gives 2.07 J/m², as the mean of its two sides."]}, "run_times": {"this_property": ["The learned potential PET-OMat, first guess at the structure, which DFT may not use (8 atoms): 7 s on 4 vCPUs (AMD EPYC).", "The learned potential PET-OMat, screening and relaxations of candidate slabs, 3 runs (at most 112 atoms): from 54 s (1 face) to 1.9 min (8 faces) on 16 vCPUs, summing to 3.9 min.", "r²SCAN relaxation in a fixed cell, 2 runs (24 atoms, 48 k-points, cell with vacuum): 75 s (5 steps) and 3.3 min (6 steps) on 4 vCPUs.", "r²SCAN single point, 4 runs: from 30 s (16 atoms, 896 k-points) to 4.1 min (24 atoms, 96 k-points, cell with vacuum) on 4 vCPUs, summing to 9.8 min.", "r²SCAN relaxation in a fixed cell, 4 runs (cell with vacuum): from 32 s (32 atoms, 36 k-points, 5 steps) to 3.6 min (64 atoms, 24 k-points, 7 steps) on 16 vCPUs (AMD EPYC), summing to 6.5 min.", "r²SCAN single point, 5 runs: from 25 s (32 atoms, 64 k-points, cell with vacuum) to 2.2 min (64 atoms, 40 k-points, cell with vacuum) on 16 vCPUs (AMD EPYC), summing to 5.2 min.", "r²SCAN single point, 2 runs (8 atoms): 29 s (2,016 k-points) and 49 s (1,472 k-points) on 4 vCPUs (AMD EPYC).", "Together these used 5.2 vCPU-hours.", "These runs were for 6 cuts of its faces together."]}}